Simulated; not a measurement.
{"formula": "NiMn2Ti3(PO4)6", "space_group": "R3", "property": "Bader charges", "method": {"name": "r²SCAN+U (U = 2.4 eV on Ni, 1.7 eV on Mn and 1.4 eV on Ti), with Bader's analysis of the density", "program": "our DFT code", "known_error": "In our tests on over 100 crystals, our DFT code's and VASP's mean charges of an element differed by 0.01 e in the median, and by about 0.3 e at most, in perchlorates, where our DFT code's match a calculation with all the electrons."}, "notes": ["Sites are numbered by element in the order of the structure's list, and are given only where an element's atoms differ by 0.05 e or more.", "A Bader charge is not an oxidation state: in a salt it's usually smaller, and in an alloy it also counts how the atoms share the space.", "Our own script averages the atoms' charges, and gives any maximum of the density on a bond between two like atoms of a non-metal or metalloid to those atoms.", "The remaining notes are on the crystal's structure and ground state.", "In our tests on oxides, the gap in r²SCAN with a U missed measured ones by 0.5 eV on average, and was about as often too wide as too narrow.", "r²SCAN+U can choose the wrong magnetic order, or give one to a crystal that really has none."], "caution": "The crystal's structure or ground state is in some doubt; see the notes after the results.", "values": {"mean_charges_e": {"Ni": 1.47, "Mn": 1.64, "Ti": 2.49, "P": 3.9, "O": -1.48}, "charges_of_unlike_sites_e": {"O1": -1.42, "O2": -1.44, "O3": -1.44, "O4": -1.5, "O5": -1.53, "O6": -1.52, "O7": -1.5, "O8": -1.51}, "mean_basin_volumes_Å3": {"Ni": 8.6, "Mn": 11.6, "Ti": 6.8, "P": 2.8, "O": 15.4}}, "structure": {"cell": {"a": 8.566, "c": 20.934}, "sites": [["Ni", "3a", 0, 0, 0.0019], ["Mn", "3a", 0, 0, 0.1403], ["Mn", "3a", 0, 0, 0.6426], ["Ti", "3a", 0, 0, 0.2872], ["Ti", "3a", 0, 0, 0.4977], ["Ti", "3a", 0, 0, 0.7906], ["P", "9b", 0.0003, 0.2932, 0.8961], ["P", "9b", 0.0028, 0.7085, 0.3935], ["O", "9b", -0.0006, 0.1879, 0.8355], ["O", "9b", 0.0035, 0.8117, 0.3331], ["O", "9b", 0.0224, 0.8256, 0.4518], ["O", "9b", 0.0048, 0.1771, 0.5616], ["O", "9b", 0.0292, 0.8339, 0.069], ["O", "9b", 0.1362, 0.4587, 0.6231], ["O", "9b", 0.1736, 0.4804, 0.8888], ["O", "9b", 0.1709, 0.6868, 0.3884]], "relaxed_in": "r²SCAN+U (U = 2.4 eV on Ni, 1.7 eV on Mn and 1.4 eV on Ti)", "starting_structure": "a calculated one from the Materials Project"}, "ground_state": {"method": "r²SCAN+U", "program": "our DFT code", "energy_above_hull_meV_per_atom": 12, "magnetic_order": "ferromagnetic", "kind_of_order_is_decided_in_this_method": false}, "notes_on_the_results": {"notes": ["The remaining notes are on the crystal's structure and ground state.", "The magnetic order is undecided, since the lowest states are too close to rank with confidence."]}, "run_times": {"this_property": ["Our DFT code, r²SCAN+U single point with Bader charges (36 atoms, 98 k-points, spin-polarised): 1.7 min on 16 vCPUs (AMD EPYC)."]}}